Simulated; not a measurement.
{"material": "amorphous Fe₇₇B₁₆Si₇", "nominal_atomic_percent": {"B": 16.0, "Fe": 77.0, "Si": 7.0}, "how_its_cells_were_made": "The learned potential PET-OMat-S 1.0 cooled 4 melts of about 100 atoms (starting temperature 2400 to 2600 K) at 66 to 71 K/ps, with its pressure corrected to DFT's, to 45% of their starting temperature, and then to 300 K in a few ps. VASP, in r²SCAN at one k-point, with collinear spin from a ferromagnetic start, then relaxed each glass's atoms and volume at 0 K. So fast a quench leaves more disorder than a real glass has, and the composition may really crystallise or unmix.", "cell": "Number 1 of 4. One cell's values scatter about the glass's.", "atoms_in_the_cell": {"B": 16, "Fe": 77, "Si": 7}, "structure": {"method": "A learned potential's quench, relaxed in r²SCAN by VASP.", "cubic_cell_side_angstrom": 10.279, "positions_angstrom": {"B": [[9.04, 9.21, 2.71], [7.78, 7.39, 9.05], [9.38, 2.16, 6.92], [1.9, 8.79, 3.21], [9.22, 7.83, 1.74], [1.83, 7.66, 4.59], [4.43, 0.77, 1.89], [4.37, 6.12, 3.21], [6.07, 9.7, 7.04], [0.15, 2.59, 8.27], [9.91, 5.41, 9.34], [2.55, 6.03, 7.26], [4.36, 8.43, 9.99], [7.37, 0.99, 4.94], [1.43, 10.16, 0.97], [2.7, 3.45, 0.48]], "Fe": [[3.24, 9.17, 1.53], [3.07, 1.04, 0.25], [9.03, 9.12, 8.72], [1.23, 7.0, 8.63], [6.06, 3.96, 8.21], [8.94, 1.81, 1.3], [8.8, 1.4, 8.79], [3.42, 4.37, 3.88], [0.05, 7.81, 3.61], [2.09, 2.83, 8.94], [2.38, 4.28, 6.03], [7.78, 0.48, 2.93], [6.23, 8.65, 8.82], [5.67, 9.61, 2.62], [5.25, 3.62, 5.38], [7.38, 8.25, 0.78], [1.39, 5.35, 0.17], [1.45, 10.04, 5.08], [7.96, 3.97, 1.64], [0.36, 0.25, 2.96], [5.53, 6.49, 9.89], [5.12, 7.91, 6.35], [0.74, 0.94, 9.52], [7.61, 7.85, 3.32], [6.33, 9.45, 4.9], [3.83, 8.35, 4.02], [0.2, 0.28, 7.21], [5.76, 4.19, 3.0], [3.9, 7.3, 8.28], [2.42, 6.65, 2.64], [7.87, 5.41, 9.88], [9.64, 9.8, 0.74], [9.8, 3.37, 2.98], [3.29, 6.38, 5.19], [1.16, 2.34, 6.45], [0.87, 5.35, 4.07], [4.27, 9.68, 8.13], [3.92, 5.06, 1.35], [5.55, 1.3, 6.26], [8.73, 3.99, 8.08], [1.19, 1.94, 1.44], [8.89, 9.53, 4.78], [1.02, 8.08, 1.24], [7.58, 8.14, 6.76], [6.18, 1.97, 1.52], [3.01, 7.02, 0.2], [5.24, 10.1, 0.29], [5.91, 6.47, 4.54], [6.06, 1.12, 8.57], [9.12, 6.38, 7.66], [1.46, 2.57, 4.01], [9.71, 4.08, 5.64], [5.41, 1.49, 3.82], [4.63, 5.37, 6.85], [3.31, 4.92, 8.93], [6.75, 6.09, 1.84], [10.02, 3.49, 10.24], [0.9, 6.41, 6.12], [7.28, 4.95, 5.92], [4.52, 2.7, 9.79], [0.86, 4.63, 7.89], [8.88, 6.76, 5.19], [3.34, 2.0, 5.23], [7.96, 0.29, 6.82], [1.63, 4.2, 2.14], [4.93, 7.53, 1.8], [2.17, 9.15, 9.39], [7.46, 2.62, 6.46], [3.0, 0.49, 3.32], [3.63, 2.67, 2.22], [9.77, 5.75, 1.77], [9.53, 7.27, 10.11], [9.48, 1.57, 4.91], [7.55, 2.86, 3.93], [2.64, 0.86, 7.48], [2.42, 8.4, 6.69], [7.36, 2.79, 9.84]], "Si": [[4.0, 2.94, 7.41], [10.08, 8.39, 6.55], [6.59, 6.28, 7.77], [7.48, 0.3, 0.13], [3.96, 10.02, 5.63], [8.13, 5.18, 3.66], [5.92, 4.3, 0.49]]}}, "density": {"method": "The volume that VASP's r²SCAN gave after the learned potential's quench.", "known_error": "Against 31 measured amorphous metals it was 3% high on average, and its root-mean-square error in a change was 9%.", "g_per_cm3": 7.14}}